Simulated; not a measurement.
{"formula": "MgSO4", "space_group": "Pnma", "property": "spin–orbit splittings at the band edges", "method": {"name": "r²SCAN with spin–orbit coupling", "program": "dft", "known_error": "In our tests on 11 semiconductors with no atom heavier than tellurium, r²SCAN's split-off energies were typically 5% under the measured ones (in Carrier and Wei, arXiv:cond-mat/0403409), while its gaps are usually too narrow, and its spin splittings have had only one test against measurement (Sakano et al., arXiv:1205.3005)."}, "notes": ["The bands, and so the gap, were made self-consistent with spin–orbit coupling, with no atom moved.", "The crystal has an inversion, which with time reversal keeps every level twofold, so no band's spins are split.", "Coordinates of k are in the reciprocal axes of the conventional cell.", "The remaining notes are on the crystal's structure and ground state.", "A crystal with this formula and space group has been made, but this one began from another, predicted structure, and needn't have the same arrangement of atoms.", "The gap in r²SCAN is typically 20 to 30% too narrow, by our tests."], "structure": {"cell": {"a": 9.795, "b": 5.896, "c": 4.84}, "sites": [["Mg", "4c", 0.2207, 0.25, 0.0626], ["S", "4c", 0.4048, 0.25, 0.6209], ["O", "4c", 0.0511, 0.25, 0.8241], ["O", "4c", 0.3796, 0.25, 0.3237], ["O", "8d", 0.1632, 0.5515, 0.2575]], "relaxed_in": "r²SCAN", "starting_structure": "a calculated one from the Alexandria database"}, "values": {"r²SCAN_gap_without_the_coupling_eV": 6.82, "r²SCAN_gap_with_the_coupling_eV": 6.82, "valence_top_at": "near k = (0, 0, 0.37)", "conduction_bottom_at": "Γ", "valence_spin_splitting_meV": 0, "valence_spin_splitting_coefficient_α_eV_Å": 0, "conduction_spin_splitting_meV": 0, "conduction_spin_splitting_coefficient_α_eV_Å": 0}, "ground_state": {"method": "r²SCAN", "program": "dft", "energy_above_hull_meV_per_atom": 10, "magnetic_order": "none"}, "notes_on_the_results": {"notes": ["Without the coupling, neither edge is a threefold level that lies clear of the other bands, so no split-off energy is given.", "The remaining notes are on the crystal's structure and ground state.", "The crystal lies 10 meV per atom above another structure of this formula, a measured one (COD 2300128) in space group Cmcm."]}, "run_times": {"this_property": ["r²SCAN+SOC single point with band energies (24 atoms, 36 k-points, with a search for the band edges over many further k-points): 14 s on 16 vCPUs (AMD EPYC)."]}}